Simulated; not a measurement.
{"formula": "La8Co2C", "space_group": "C2/m", "property": "electric field gradients and quadrupole couplings", "method": {"name": "r²SCAN", "program": "dft", "known_error": "These runs use the DFT code's usual PAW data, as the ground state did."}, "notes": ["The gradients are for atoms at rest. Vzz is the tensor's principal value of largest size. A coupling is the size of eQVzz/h, for the isotope's tabulated quadrupole moment Q (Stone, IAEA, INDC(NDS)-0833, 2021). A site's number counts its element's sites in the structure's order.", "The gradients are those of the magnetic state, whose order, uneven filling of the orbitals or slight distortion can give a site a gradient or an asymmetry that the structure's symmetry forbids. Where it makes a site's atoms differ, the largest is given. An NQR line leaves out the hyperfine field of that order, which would split it.", "The remaining notes are on the crystal's structure and ground state.", "r²SCAN puts the magnetic metals Cr, Fe and Co too low in energy beside many of their compounds, so one that has been made can seem unstable, most of all where that element is among its competing phases."], "caution": "Some of these results are doubtful; see the notes after them.", "values": {"sites": {"La1": {"Vzz_1e21_V_per_m2": -5.63, "asymmetry": 0.34, "isotope": "139La", "quadrupole_coupling_size_MHz": 28.1, "highest_NQR_line_MHz": 5.94}, "La2": {"Vzz_1e21_V_per_m2": -12.1, "asymmetry": 0.59, "isotope": "139La", "quadrupole_coupling_size_MHz": 60.5, "highest_NQR_line_MHz": 12.5}, "La3": {"Vzz_1e21_V_per_m2": 3.45, "asymmetry": 0.63, "isotope": "139La", "quadrupole_coupling_size_MHz": 17.2, "highest_NQR_line_MHz": 3.53}, "La4": {"Vzz_1e21_V_per_m2": 8.32, "asymmetry": 0.37, "isotope": "139La", "quadrupole_coupling_size_MHz": 41.4, "highest_NQR_line_MHz": 8.75}, "Co": {"Vzz_1e21_V_per_m2": -5.75, "asymmetry": 0.48, "Vzz_axis": "at 88° to its shortest bond (to La)", "isotope": "59Co", "quadrupole_coupling_size_MHz": 58.4, "highest_NQR_line_MHz": 12.2}, "C": {"Vzz_1e21_V_per_m2": 0.35, "asymmetry": 0.27}}}, "structure": {"cell": {"a": 19.688, "b": 3.765, "c": 8.937, "beta": 91.37}, "sites": [["La", "4i", 0.1041, 0, 0.5414], ["La", "4i", 0.1333, 0, 0.9528], ["La", "4i", 0.2698, 0, 0.6744], ["La", "4i", 0.4834, 0, 0.8021], ["Co", "4i", 0.3435, 0, 0.2932], ["C", "2a", 0, 0, 0]], "relaxed_in": "r²SCAN", "starting_structure": "a calculated one from the Alexandria database"}, "ground_state": {"method": "r²SCAN", "program": "dft", "energy_above_hull_meV_per_atom": 77, "magnetic_order": "ferrimagnetic", "kind_of_order_is_decided_in_this_method": false}, "notes_on_the_results": {"notes": ["By Löwdin's projections in the DFT code, Co's d orbitals hold 7.97 electrons, and dxy + dx²−y² − (dxz + dyz)/2 − dz² is +0.05, with z along the axis of Vzz. These counts move charge from anions to cations, so they compare only between sites with like neighbours, and to about 0.03 electron. A positive imbalance makes Vzz more positive, but uneven p orbitals, which aren't counted, often outweigh it.", "At La1, La2, La3, La4 and C, a coarser mesh of k-points may change the gradient by up to a quarter, or by 0.04 × 10²¹ V/m² where it is small.", "The remaining notes are on the crystal's structure and ground state.", "The magnetic order is undecided, since a rougher run with opposed spins, which are slight within the atomic spheres, ended near or below parallel spins and wasn't followed up. DFT often gives a metal weak moments that the real one lacks, so this one's may not be real."]}, "run_times": {"this_property": ["r²SCAN single point with electric field gradients (11 atoms, 576 k-points, spin-polarised): 5.8 min on 16 vCPUs (Intel Xeon).", "r²SCAN single point with electric field gradients on a coarser k-mesh as a check (11 atoms, 270 k-points, spin-polarised): 2.3 min on 16 vCPUs (Intel Xeon).", "r²SCAN single point, 2 runs (11 atoms, 270 k-points, spin-polarised): 1.7 to 4.0 min each on 16 vCPUs (AMD EPYC).", "Together these used 3.7 vCPU-hours."]}}